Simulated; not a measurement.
{"material": "amorphous SiO₂/largely crystalline HfO₂ with an oxide layer of 50% Ga and 50% V", "family": "dipole layers between amorphous silica and largely crystalline hafnia", "design": {"dopant": "V", "codopant": "Ga", "share": 50}, "added_cations_1e14_per_cm2": {"Ga": 3.63, "V": 3.63}, "method": "Learned potentials made this structure. NEP89 quenched the two films, and PET-MAD relaxed them, and then, with every mass set to 25 u, melted the middle of the stack at 5000 K, held it at 3200 K for 4.5 ps, cooled it to 1400 K in 9 ps and then to 100 K, and relaxed it. r²SCAN at 500 eV (PAW, Γ point, dipole correction) then relaxed it for up to 12 steps, towards 0.12 eV/Å. Atoms tagged 0 stayed where the potentials put them, and those tagged 2 moved as one body. The undoped stacks' and crystalline oxides' values were calculated beforehand in the DFT code, with the same PAW files. A threshold shift is the vacuum step of a blank, which is the same stack with a layer of HfO₂, less this stack's.", "check_against_measurements": "This method missed its check: for six elements, differences between mean shifts were 0.32 V off, where 0.25 was allowed and predicting no change gives 0.44. That supports a large change's direction, and not its size. The other quantities are unchecked. No measured shift was compared for Ga. No measured shift was compared for V.", "limits": "There is no silicon channel, gate metal or fixed charge, and the layer was put at the interface by hand. The potentials have no explicit long-range electrostatics. PET-MAD's energies favour large dipoles more than r²SCAN's do, so it probably exaggerates differences between layers. The slab's free faces can set its gap. The melt's height is fixed by an assumed volume for each oxide, which the added thickness mostly repeats.", "note": "This is one small glass. Its step scatters from glass to glass by 0.6 to 1.2 V, depending on the layer, so only the mean of many is a prediction. A state's shares are as the DFT code divides it among the atoms, and another division would give other shares.", "zero_of_the_shifts": "The blank only adds HfO₂ to HfO₂, which should shift nothing, yet its vacuum step lies 0.26 ± 0.05 V from that of the stack with no layer, for an unknown cause. So the zero of these shifts is unsure by about that much, and those from the blank were mostly more negative than the measured ones. This layer's mean shift is negative from the blank and positive from the stack with no layer, so the calculation doesn't show which way it moves a threshold.", "threshold_shift_of_all_cells_V": {"mean": -0.063, "standard_error": 0.073, "cells": 124, "mean_from_the_stack_with_no_layer": 0.216}, "r2SCAN": {"vacuum_step_hafnia_less_silica_eV": -2.566, "slab_gap_eV": 1.293, "highest_filled_state_shares": {"Si": 0.02, "O": 0.95, "Hf": 0.01, "V": 0.0, "Ga": 0.01}, "lowest_empty_state_shares": {"Si": 0.0, "O": 0.23, "Hf": 0.03, "V": 0.74, "Ga": 0.0}, "threshold_shift_V": 0.782, "largest_force_left_eV_per_angstrom": 0.083, "dopants": {"Ga": {"effective_coordination_number": 3.7, "oxygen_bond_angstrom": 1.835, "share_of_its_oxygens_on_Si": 0.54, "share_of_its_oxygens_on_Hf": 0.31}, "V": {"effective_coordination_number": 4.36, "oxygen_bond_angstrom": 1.767, "share_of_its_oxygens_on_Si": 0.25, "share_of_its_oxygens_on_Hf": 0.56}}, "Si_O_Si_bridges": 42, "oxygens_on_one_Si": 12, "O_O_bonds": 0}, "structure_from_the_learned_potentials": {"cell_angstrom": [10.5, 10.5, 29.0], "elements": "Si Si Si O O Si O Si O O O O O Si O Si O Si O O O Si O O Si O O O O O Si Si Si O Si Si O Si O O O O Si O Si O O O O O Si Si O O O Si Si O O O Si O O Si O O O O O O O O O O Hf O Hf Hf Hf O O Hf O O O O O O Hf Hf O Hf Hf O O Hf Hf O O Hf Hf Hf O O O Hf O Hf O Hf Hf O O O O O Hf O O Hf O O O O O O O O O O Hf O O O O O Hf O O Hf O O O Hf O O O O O V V O O V Ga O Ga O O Ga Ga O O O O O V O", "tags": "011111111000010101011101111100100011001111100111110000000001000010010111211122221121122112212122121221212111221211121122111121211211222121222221111111111111111111111111", "positions_angstrom": [[6.223, 4.49, 6.395], [6.168, 4.26, 9.513], [8.513, 2.547, 10.335], [4.37, 3.033, 12.866], [7.489, 10.45, 13.486], [1.574, 5.466, 10.721], [0.912, 4.988, 9.302], [10.326, 6.178, 13.372], [0.622, 5.608, 12.071], [4.187, 0.811, 5.745], [7.568, 8.087, 5.847], [6.368, 3.982, 7.923], [7.666, 4.291, 5.648], [5.504, 5.912, 13.676], [9.73, 7.758, 7.328], [1.204, 1.037, 13.489], [4.166, 2.169, 7.939], [8.034, 0.217, 11.995], [9.373, 4.705, 7.582], [8.589, 1.734, 11.736], [1.902, 1.055, 12.004], [3.131, 0.131, 11.406], [4.89, 8.663, 6.2], [2.309, 9.349, 10.85], [9.106, 8.012, 11.406], [6.043, 5.829, 9.684], [7.816, 7.515, 10.588], [6.987, 10.468, 10.723], [3.679, 10.112, 8.038], [10.27, 10.38, 7.055], [7.464, 0.143, 9.153], [9.988, 9.17, 8.069], [6.169, 7.696, 6.656], [6.127, 0.39, 8.22], [6.392, 7.369, 9.817], [4.218, 4.1, 11.672], [9.416, 6.224, 5.298], [9.2, 7.764, 5.793], [9.891, 3.245, 9.962], [2.7, 4.445, 11.232], [4.623, 5.258, 14.858], [10.446, 7.784, 10.56], [1.414, 8.292, 10.068], [8.571, 9.499, 8.746], [10.389, 3.931, 8.594], [5.273, 8.182, 10.616], [8.248, 1.547, 9.088], [7.421, 3.712, 10.368], [2.232, 6.894, 10.248], [9.436, 5.541, 18.501], [9.216, 4.729, 5.952], [3.746, 9.859, 6.418], [6.428, 7.874, 8.279], [5.076, 3.48, 5.79], [2.205, 9.547, 5.878], [0.645, 10.102, 5.722], [0.906, 2.618, 6.053], [0.977, 9.071, 8.689], [0.717, 1.18, 5.25], [4.895, 3.614, 10.263], [3.995, 2.358, 6.319], [5.842, 6.102, 6.357], [2.51, 2.918, 5.927], [4.596, 0.791, 8.701], [4.05, 0.836, 10.234], [0.59, 2.769, 7.673], [10.373, 3.712, 5.376], [4.166, 10.089, 12.534], [10.183, 8.895, 5.027], [1.23, 9.397, 16.465], [10.272, 0.372, 13.854], [4.939, 5.483, 12.207], [9.778, 4.7, 22.151], [9.159, 9.595, 11.694], [9.807, 7.412, 19.752], [9.036, 2.754, 15.39], [1.029, 0.565, 22.444], [6.278, 8.474, 23.541], [2.774, 3.227, 23.543], [6.278, 9.948, 22.152], [4.753, 0.192, 16.543], [9.82, 2.142, 19.9], [6.278, 1.975, 21.958], [0.573, 6.871, 17.209], [8.1, 8.577, 20.086], [4.526, 1.93, 23.916], [1.028, 1.936, 23.916], [0.717, 4.265, 16.45], [6.312, 2.332, 19.844], [9.778, 3.229, 23.543], [2.779, 9.95, 22.157], [1.256, 5.078, 18.234], [6.275, 3.226, 23.543], [7.904, 4.948, 16.51], [1.028, 7.184, 23.917], [9.781, 8.478, 23.545], [4.583, 10.123, 18.623], [2.778, 1.978, 21.958], [6.305, 9.041, 18.358], [4.528, 0.564, 22.443], [4.526, 5.812, 22.436], [8.078, 10.114, 18.52], [6.281, 7.224, 21.954], [4.564, 6.105, 20.325], [8.024, 1.931, 23.914], [0.977, 10.009, 18.527], [9.352, 8.517, 15.485], [2.719, 2.332, 19.77], [8.029, 7.181, 23.91], [1.027, 5.817, 22.44], [6.307, 7.612, 19.88], [1.024, 4.378, 23.97], [6.379, 6.199, 18.391], [7.903, 6.028, 20.304], [4.531, 3.397, 20.124], [4.526, 4.372, 23.964], [2.913, 0.967, 16.111], [1.036, 6.103, 20.146], [9.784, 1.98, 21.96], [2.779, 8.476, 23.543], [4.566, 0.897, 20.224], [6.308, 3.823, 18.37], [0.823, 3.401, 19.528], [7.98, 0.876, 20.28], [8.026, 4.373, 23.966], [9.71, 8.864, 18.268], [9.78, 9.95, 22.156], [9.795, 0.868, 18.406], [6.388, 1.133, 18.254], [6.277, 4.697, 22.151], [2.813, 7.56, 19.837], [1.072, 0.886, 20.293], [4.529, 7.179, 23.91], [2.777, 7.227, 21.956], [9.789, 7.23, 21.957], [3.588, 2.684, 15.787], [8.027, 5.812, 22.439], [0.974, 8.616, 20.028], [2.775, 4.7, 22.154], [8.028, 0.562, 22.443], [4.53, 9.62, 23.968], [8.027, 9.622, 23.969], [1.03, 9.626, 23.973], [4.571, 4.898, 18.722], [2.993, 6.254, 18.296], [2.863, 9.043, 18.43], [0.871, 1.634, 16.427], [0.797, 7.036, 14.419], [6.4, 2.786, 15.313], [8.057, 4.296, 15.038], [7.793, 5.033, 18.761], [6.955, 5.099, 13.925], [7.884, 0.148, 16.367], [0.403, 7.975, 15.909], [4.73, 3.425, 14.622], [1.032, 2.646, 13.97], [5.074, 8.59, 12.333], [9.549, 5.028, 14.263], [2.904, 3.796, 18.307], [8.813, 10.208, 14.784], [6.359, 1.221, 16.298], [5.622, 7.523, 13.654], [4.571, 8.637, 20.155], [8.21, 3.47, 19.731], [9.183, 7.188, 12.8], [2.724, 0.986, 18.265], [0.274, 2.9, 15.531], [2.339, 0.335, 14.389]]}, "structure_after_r2SCAN": {"cell_angstrom": [10.5, 10.5, 29.0], "elements": "Si Si Si O O Si O Si O O O O O Si O Si O Si O O O Si O O Si O O O O O Si Si Si O Si Si O Si O O O O Si O Si O O O O O Si Si O O O Si Si O O O Si O O Si O O O O O O O O O O Hf O Hf Hf Hf O O Hf O O O O O O Hf Hf O Hf Hf O O Hf Hf O O Hf Hf Hf O O O Hf O Hf O Hf Hf O O O O O Hf O O Hf O O O O O O O O O O Hf O O O O O Hf O O Hf O O O Hf O O O O O V V O O V Ga O Ga O O Ga Ga O O O O O V O", "tags": "011111111000010101011101111100100011001111100111110000000001000010010111211122221121122112212122121221212111221211121122111121211211222121222221111111111111111111111111", "positions_angstrom": [[6.223, 4.49, 6.395], [6.198, 4.287, 9.494], [8.521, 2.576, 10.299], [4.368, 3.047, 12.78], [7.426, 10.521, 13.419], [1.609, 5.483, 10.637], [0.906, 5.013, 9.252], [10.372, 6.198, 13.267], [0.68, 5.631, 11.995], [4.187, 0.811, 5.745], [7.568, 8.087, 5.847], [6.368, 3.982, 7.923], [7.666, 4.291, 5.648], [5.575, 5.99, 13.585], [9.73, 7.758, 7.328], [1.182, 1.173, 13.243], [4.166, 2.169, 7.939], [7.99, 0.252, 11.925], [9.373, 4.705, 7.582], [8.555, 1.76, 11.698], [1.877, 1.13, 11.77], [3.136, 0.154, 11.35], [4.89, 8.663, 6.2], [2.34, 9.329, 10.869], [9.1, 8.024, 11.373], [6.02, 5.843, 9.7], [7.822, 7.511, 10.558], [6.962, 10.479, 10.675], [3.679, 10.112, 8.038], [10.27, 10.38, 7.055], [7.469, 0.158, 9.115], [9.988, 9.17, 8.069], [6.169, 7.696, 6.656], [6.127, 0.39, 8.22], [6.388, 7.378, 9.805], [4.233, 4.124, 11.596], [9.416, 6.224, 5.298], [9.2, 7.764, 5.793], [9.926, 3.233, 9.969], [2.731, 4.455, 11.128], [4.769, 5.338, 14.826], [10.472, 7.83, 10.58], [1.437, 8.304, 10.05], [8.571, 9.499, 8.746], [10.389, 3.931, 8.594], [5.278, 8.203, 10.607], [8.241, 1.572, 9.064], [7.474, 3.78, 10.343], [2.257, 6.91, 10.172], [9.553, 5.684, 18.215], [9.216, 4.729, 5.952], [3.746, 9.859, 6.418], [6.428, 7.874, 8.279], [5.076, 3.48, 5.79], [2.205, 9.547, 5.878], [0.645, 10.102, 5.722], [0.906, 2.618, 6.053], [0.977, 9.071, 8.689], [0.717, 1.18, 5.25], [4.949, 3.599, 10.236], [3.995, 2.358, 6.319], [5.842, 6.102, 6.357], [2.51, 2.918, 5.927], [4.596, 0.791, 8.701], [4.096, 0.844, 10.23], [0.59, 2.769, 7.673], [10.373, 3.712, 5.376], [4.159, 10.149, 12.515], [10.183, 8.895, 5.027], [1.319, 9.568, 16.156], [10.273, 0.508, 13.658], [4.921, 5.509, 12.178], [9.874, 4.938, 21.791], [9.103, 9.599, 11.702], [9.909, 7.594, 19.378], [9.083, 2.818, 15.235], [1.125, 0.803, 22.084], [6.374, 8.711, 23.181], [2.87, 3.464, 23.183], [6.374, 10.185, 21.792], [4.846, 0.265, 16.202], [9.908, 2.366, 19.546], [6.373, 2.212, 21.598], [0.636, 7.111, 17.074], [8.206, 8.775, 19.752], [4.622, 2.168, 23.556], [1.124, 2.173, 23.556], [0.817, 4.455, 16.154], [6.396, 2.546, 19.491], [9.873, 3.466, 23.183], [2.875, 10.188, 21.797], [1.342, 5.254, 17.92], [6.37, 3.463, 23.183], [7.985, 5.047, 16.336], [1.124, 7.421, 23.557], [9.877, 8.715, 23.185], [4.68, 10.3, 18.316], [2.874, 2.215, 21.598], [6.404, 9.235, 18.046], [4.623, 0.801, 22.083], [4.621, 6.049, 22.076], [8.175, 10.31, 18.226], [6.377, 7.461, 21.594], [4.66, 6.313, 19.956], [8.119, 2.168, 23.554], [1.058, 10.214, 18.226], [9.418, 8.622, 15.258], [2.818, 2.536, 19.423], [8.124, 7.418, 23.55], [1.123, 6.054, 22.08], [6.412, 7.803, 19.525], [1.12, 4.615, 23.61], [6.491, 6.41, 18.016], [7.979, 6.24, 19.937], [4.621, 3.608, 19.763], [4.622, 4.609, 23.604], [2.989, 1.041, 15.827], [1.146, 6.31, 19.832], [9.88, 2.217, 21.599], [2.874, 8.713, 23.183], [4.654, 1.108, 19.894], [6.384, 4.031, 18.039], [0.925, 3.605, 19.219], [8.068, 1.103, 19.939], [8.122, 4.61, 23.605], [9.802, 9.088, 17.941], [9.876, 10.188, 21.796], [9.887, 1.083, 18.071], [6.426, 1.321, 17.928], [6.373, 4.935, 21.791], [2.901, 7.756, 19.477], [1.161, 1.098, 19.95], [4.625, 7.416, 23.55], [2.872, 7.464, 21.596], [9.884, 7.467, 21.597], [3.685, 2.765, 15.62], [8.122, 6.05, 22.078], [1.062, 8.817, 19.697], [2.87, 4.937, 21.794], [8.123, 0.799, 22.083], [4.626, 9.858, 23.608], [8.122, 9.86, 23.609], [1.126, 9.863, 23.613], [4.642, 5.1, 18.347], [3.076, 6.45, 17.939], [2.949, 9.233, 18.085], [0.972, 1.83, 16.119], [0.852, 7.092, 14.288], [6.52, 2.902, 15.074], [8.091, 4.327, 14.866], [7.872, 5.222, 18.354], [7.05, 5.184, 13.748], [7.971, 0.274, 16.142], [0.47, 8.13, 15.696], [4.812, 3.523, 14.47], [1.017, 2.792, 13.668], [5.117, 8.693, 12.294], [9.644, 4.992, 14.116], [2.986, 3.983, 17.973], [8.866, 10.305, 14.583], [6.429, 1.292, 15.98], [5.702, 7.593, 13.574], [4.66, 8.837, 19.818], [8.302, 3.667, 19.347], [9.188, 7.171, 12.749], [2.822, 1.16, 17.95], [0.325, 3.084, 15.246], [2.332, 0.489, 14.124]]}, "run_times": ["melt and quench of 2 cells with the learned potential PET-MAD, 64 runs (168 atoms): 2,579 to 6,578 s each on 4 vCPUs (AMD EPYC, Intel Xeon).", "r²SCAN relaxation, 128 runs (168 atoms): 126 to 1,663 s each on 16 vCPUs (AMD EPYC, Intel Xeon).", "HSE06 single point, 4 runs (168 atoms): 616 to 1,709 s each on 16 vCPUs (AMD EPYC, Intel Xeon)."]}